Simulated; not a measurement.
{"formula": "BaBiO3", "space_group": "Pm-3m", "property": "relaxed structure and formation energy", "method": {"name": "r²SCAN", "program": "dft", "known_error": "On oxides and halides in our tests, it missed measured formation enthalpies by 0.07 eV per atom and volumes by 1% on average. Its competing phases and elements may have used any of our builds. Put on one zero, their energies agreed within 0.13 meV per atom in nine of ten, but about one magnetic run in fifty ended in another state."}, "notes": ["A learned potential took the relaxation's first steps, and DFT finished it. No distortion of lower symmetry was looked for, except any that an order of spins or orbitals brings, so the crystal may be unstable against one.", "The values with spin–orbit coupling rest on a further run, with no atom moved. All the others leave it out. In our tests on four compounds of Pb, formation energies lay 0.12 eV per atom below measured enthalpies on average without the coupling, and 0.03 below with it.", "The hull is built from a list of measured and predicted phases of these elements, in the same method. Most of those were relaxed by a learned potential and then loosely by DFT, which in a few left the potential's cell as it was.", "Without spin–orbit coupling, which lowers free atoms of Tl, Pb, Bi and Po, the cohesive energy is too high.", "The states at the Fermi level are averaged over about 0.1 eV.", "The formation energy is relative to bcc Ba, rhombohedral Bi and O₂ molecules."], "caution": "Some of these results are doubtful; see the notes after them.", "values": {"formation_energy_eV_per_atom": -1.967, "energy_above_hull_meV_per_atom": 27, "cohesive_energy_eV_per_atom": 4.54, "band_gap_eV": 0.0, "states_at_fermi_level_per_eV_per_atom": 0.16, "unenhanced_sommerfeld_coefficient_mJ_per_K2_per_mol_of_atoms": 0.37, "density_g_per_cm3": 7.85, "volume_Å3_per_atom": 16.68, "magnetic_order": "none", "formation_energy_with_spin_orbit_eV_per_atom": -1.87, "band_gap_with_spin_orbit_eV": 0.0, "states_at_fermi_level_with_spin_orbit_per_eV_per_atom": 0.16, "dimensions_of_bonding": 3, "is_polar": false, "nearest_neighbours_Å": {"Bi–O": 2.18, "Ba–O": 3.09}, "neighbours": {"Ba": "12 O at 3.09 Å [BaO₁₂ cuboctahedron]", "Bi": "6 O at 2.18 Å [BiO₆ octahedron]", "O": "2 Bi at 2.18 Å (180° apart) and 4 Ba at 3.09 Å"}, "shortest_distances_of_other_pairs_Å": {"Ba–Bi": 3.78}, "lowest_mixture_of_other_formulas": [{"formula": "Ba13Bi11O36", "space_group": "P-1", "share_of_atoms": 0.923, "formation_energy_eV_per_atom": -2.031, "structure_is_from": "the Materials Project"}, {"formula": "Bi2O3", "space_group": "P2_1/c", "share_of_atoms": 0.077, "formation_energy_eV_per_atom": -1.284, "structure_is_from": "the Materials Project"}], "energy_above_that_mixture_meV_per_atom": 6}, "measured": ["Measured on BaBiO3 (orthorhombic): density 7.88 g/cm³.", "Measured on BaBiO3 (C2/m): volume 16.42 Å³/atom (diffraction).", "Measured on BaBiO3 (C2/m): volume 16.51 Å³/atom (diffraction)."], "structure": {"cell": {"a": 4.369}, "sites": [["Ba", "1a", 0, 0, 0], ["Bi", "1b", 0.5, 0.5, 0.5], ["O", "3c", 0, 0.5, 0.5]], "relaxed_in": "r²SCAN", "before_relaxation": {"source": "a calculated one from the Materials Project", "space_group": "Pm-3m", "cell": {"a": 4.428}, "sites": [["Ba", "1a", 0, 0, 0], ["Bi", "1b", 0.5, 0.5, 0.5], ["O", "3c", 0, 0.5, 0.5]]}}, "notes_on_the_results": {"notes": ["Through its 12 O, Ba shares faces with 6 Ba and 8 Bi, and corners with 12 Ba. Through its 6 O, Bi shares faces with 8 Ba, and corners with 6 Bi (Bi–O–Bi 180°).", "The crystal lies 27 meV per atom above another structure of this formula, a measured one (COD 2100570) in space group C2/m. That structure has a formation energy of −1.995 eV per atom and 16.6 Å³ per atom, and is listed with 10 atoms in its primitive cell. On its own mesh of k-points, that structure's gap is 0.3 eV in r²SCAN (a full calculation, which looks between those k-points, may find it up to 1 eV narrower, or closed).", "No moments survive from a start with parallel spins.", "By the formula's charges, its Bi has a partly filled s shell, so in the real crystal those ions may split into two valences and open a gap. In our tests BaBiO₃, SrBiO₃ and BiO₂ were metals with one Bi site, but had gaps in lower forms with two."]}, "run_times": {"relaxation_and_ground_state": ["r²SCAN single point, 4 runs (5 atoms): from 3 s (11×11×11 k-mesh) to 7 s (256 k-points, light settings) on 4 vCPUs, summing to 19 s.", "r²SCAN relaxation (5 atoms, 500 k-points, 4 steps): 3 s on 4 vCPUs (AMD EPYC 9R45).", "r²SCAN single point with band energies (5 atoms, 9×9×9 k-mesh, bands at 118 k-points): 10 s on 4 vCPUs (Intel Xeon 6975P-C).", "r²SCAN single point with density of states (5 atoms, 256 k-points, 2,048-point k-mesh for the density of states): 7 s on 4 vCPUs (Intel Xeon Platinum 8375C).", "r²SCAN+SOC single point with density of states (5 atoms, 256 k-points, 2,048-point k-mesh for the density of states): 12 s on 4 vCPUs (Intel Xeon 6975P-C).", "Together these used 3.4 vCPU-minutes."]}}